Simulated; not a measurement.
{"material": "amorphous SiO₂/largely crystalline HfO₂ with an oxide layer of 75% Ca and 25% Sn", "family": "dipole layers between amorphous silica and largely crystalline hafnia", "design": {"dopant": "Sn", "codopant": "Ca", "share": 75}, "added_cations_1e14_per_cm2": {"Ca": 5.44, "Sn": 1.81}, "method": "Learned potentials made this structure. NEP89 quenched the two films, and PET-MAD relaxed them, and then, with every mass set to 25 u, melted the middle of the stack at 5000 K, held it at 3200 K for 4.5 ps, cooled it to 1400 K in 9 ps and then to 100 K, and relaxed it. r²SCAN at 500 eV (PAW, Γ point, dipole correction) then relaxed it for up to 12 steps, towards 0.12 eV/Å. Atoms tagged 0 stayed where the potentials put them, and those tagged 2 moved as one body. The undoped stacks' and crystalline oxides' values were calculated beforehand in the DFT code, with the same PAW files. A threshold shift is the vacuum step of a blank, which is the same stack with a layer of HfO₂, less this stack's.", "check_against_measurements": "This method missed its check: for six elements, differences between mean shifts were 0.32 V off, where 0.25 was allowed and predicting no change gives 0.44. That supports a large change's direction, and not its size. The other quantities are unchecked. No measured shift was compared for Ca. No measured shift was compared for Sn.", "limits": "There is no silicon channel, gate metal or fixed charge, and the layer was put at the interface by hand. The potentials have no explicit long-range electrostatics. PET-MAD's energies favour large dipoles more than r²SCAN's do, so it probably exaggerates differences between layers. The slab's free faces can set its gap. The melt's height is fixed by an assumed volume for each oxide, which the added thickness mostly repeats.", "note": "This is one small glass. Its step scatters from glass to glass by 0.6 to 1.2 V, depending on the layer, so only the mean of many is a prediction. A state's shares are as the DFT code divides it among the atoms, and another division would give other shares.", "zero_of_the_shifts": "The blank only adds HfO₂ to HfO₂, which should shift nothing, yet its vacuum step lies 0.26 ± 0.05 V from that of the stack with no layer, for an unknown cause. So the zero of these shifts is unsure by about that much, and those from the blank were mostly more negative than the measured ones.", "threshold_shift_of_all_cells_V": {"mean": -0.666, "standard_error": 0.08, "cells": 123, "mean_from_the_stack_with_no_layer": -0.394}, "r2SCAN": {"vacuum_step_hafnia_less_silica_eV": -1.047, "slab_gap_eV": 3.539, "highest_filled_state_shares": {"O": 0.95, "Si": 0.03, "Hf": 0.0, "Ca": 0.02, "Sn": 0.0}, "lowest_empty_state_shares": {"O": 0.51, "Si": 0.0, "Hf": 0.3, "Ca": 0.01, "Sn": 0.18}, "threshold_shift_V": 0.02, "largest_force_left_eV_per_angstrom": 0.063, "dopants": {"Ca": {"effective_coordination_number": 5.28, "oxygen_bond_angstrom": 2.397, "share_of_its_oxygens_on_Si": 0.46, "share_of_its_oxygens_on_Hf": 0.62}, "Sn": {"effective_coordination_number": 4.9, "oxygen_bond_angstrom": 2.007, "share_of_its_oxygens_on_Si": 0.27, "share_of_its_oxygens_on_Hf": 0.73}}, "Si_O_Si_bridges": 43, "oxygens_on_one_Si": 10, "O_O_bonds": 0}, "structure_from_the_learned_potentials": {"cell_angstrom": [10.5, 10.5, 29.0], "elements": "O Si O Si O O O O O O Si O Si O O O O Si O Si O O O Si O O Si O O O O Si Si Si O O Si O Si O O O O O O O Si Si Si O Si O Si Si O Si O O O O Si O Si Si O O O O O O Si O O Hf O O O O O O O Hf O O Hf O O Hf Hf Hf Hf O O O O O Hf O O O O O Hf O Hf Hf Hf O Hf O Hf Hf O O O Hf O Hf Hf O O O O Hf O O O O O O Hf O O Hf O O Hf O O Hf Hf O O O O O O O Ca Ca Ca O O Sn Sn Ca O O Ca O Ca O", "tags": "100011000101101101011011100110011111000111001110001001111000010000000100112112122211122211122211212112212121122112112112212212222112221121122211111111111111111111", "positions_angstrom": [[1.125, 3.466, 10.219], [8.499, 0.38, 6.591], [6.005, 5.307, 8.184], [9.253, 5.872, 7.126], [6.838, 2.757, 13.044], [6.647, 3.718, 10.397], [2.183, 1.842, 8.372], [8.112, 10.235, 8.035], [0.698, 2.908, 6.452], [2.939, 2.927, 14.696], [9.8, 2.844, 7.299], [7.987, 7.085, 10.604], [0.981, 2.009, 9.483], [5.594, 0.103, 7.565], [4.252, 4.29, 9.652], [5.633, 0.33, 12.877], [1.512, 9.627, 8.041], [2.022, 1.653, 14.972], [10.091, 1.973, 8.635], [9.482, 7.156, 9.951], [4.931, 4.628, 12.184], [7.318, 10.379, 5.579], [6.409, 0.559, 10.204], [4.248, 5.356, 10.861], [7.176, 9.638, 15.019], [7.854, 5.862, 6.294], [1.434, 7.113, 6.277], [9.797, 10.258, 12.422], [2.767, 8.125, 9.983], [1.994, 0.681, 6.012], [9.397, 4.352, 7.665], [0.282, 9.862, 11.198], [10.11, 0.378, 13.934], [1.068, 4.881, 11.07], [5.585, 1.461, 15.588], [6.235, 9.85, 17.488], [5.011, 2.874, 6.376], [5.503, 6.865, 6.076], [4.252, 7.87, 6.084], [6.4, 8.736, 9.155], [1.638, 9.298, 11.949], [0.806, 0.711, 10.447], [9.069, 6.907, 8.39], [4.816, 9.271, 5.368], [10.13, 8.648, 10.301], [4.089, 10.041, 10.973], [6.553, 4.045, 12.088], [2.5, 8.381, 8.432], [2.096, 2.129, 6.768], [8.59, 2.023, 6.569], [3.126, 8.801, 11.412], [5.71, 4.23, 5.795], [5.738, 3.947, 9.06], [6.503, 7.704, 10.398], [7.607, 5.114, 12.591], [5.64, 10.226, 11.421], [0.05, 5.998, 10.414], [1.685, 7.072, 7.897], [0.053, 6.23, 6.158], [9.991, 10.393, 6.285], [1.025, 9.971, 6.511], [5.246, 6.632, 10.524], [6.66, 10.376, 8.747], [6.28, 5.552, 6.583], [3.852, 8.416, 7.551], [5.303, 1.534, 5.494], [3.381, 3.003, 6.342], [5.571, 2.79, 7.921], [1.128, 8.597, 5.682], [0.692, 4.588, 12.588], [5.718, 0.02, 5.942], [2.946, 6.941, 5.591], [1.583, 7.017, 15.452], [8.14, 8.987, 16.769], [6.36, 9.368, 21.812], [2.688, 4.673, 17.2], [1.198, 5.458, 20.03], [6.357, 4.122, 21.813], [7.504, 2.074, 19.178], [8.11, 3.796, 23.624], [8.109, 9.047, 23.625], [4.607, 5.236, 22.107], [7.573, 7.865, 18.548], [1.044, 0.53, 19.624], [9.369, 1.212, 19.222], [9.858, 9.37, 21.809], [1.116, 1.353, 23.572], [8.108, 10.485, 22.099], [10.325, 6.88, 19.412], [2.945, 1.417, 19.322], [6.294, 3.444, 19.649], [9.861, 1.395, 21.618], [4.61, 1.353, 23.571], [2.856, 4.123, 21.814], [2.86, 0.257, 15.184], [10.407, 5.554, 17.878], [4.61, 10.484, 22.1], [3.024, 9.54, 17.944], [1.107, 3.794, 23.632], [10.117, 8.034, 17.578], [4.483, 10.423, 19.997], [6.359, 6.646, 21.622], [2.858, 7.9, 23.203], [7.833, 5.169, 20.016], [2.858, 2.647, 23.199], [3.318, 6.708, 16.404], [9.859, 2.649, 23.2], [2.645, 5.517, 11.208], [10.18, 6.524, 16.137], [1.104, 9.047, 23.626], [1.108, 5.234, 22.106], [0.687, 3.633, 17.214], [9.806, 2.811, 18.233], [2.861, 1.4, 21.611], [8.077, 10.221, 20.061], [3.131, 8.456, 19.573], [4.604, 3.794, 23.627], [6.408, 6.35, 19.262], [2.958, 4.748, 19.239], [9.862, 4.119, 21.813], [8.102, 1.357, 23.569], [5.163, 7.977, 19.645], [1.115, 6.606, 23.575], [1.107, 10.486, 22.098], [1.173, 8.183, 19.809], [2.863, 6.65, 21.619], [2.857, 9.374, 21.817], [9.858, 6.645, 21.622], [8.11, 6.605, 23.577], [4.35, 2.93, 19.654], [4.488, 10.436, 16.489], [6.357, 1.396, 21.613], [4.61, 9.043, 23.625], [6.36, 7.897, 23.204], [1.86, 3.062, 18.957], [3.808, 1.485, 17.517], [9.859, 7.902, 23.201], [9.158, 0.05, 17.602], [4.761, 5.334, 20.094], [6.357, 2.648, 23.197], [8.11, 5.235, 22.104], [4.609, 6.603, 23.581], [10.332, 4.567, 15.531], [8.413, 7.261, 15.691], [6.079, 4.718, 18.055], [6.307, 8.723, 11.688], [10.476, 9.71, 14.985], [4.204, 8.421, 15.685], [5.765, 7.861, 14.001], [0.836, 10.026, 17.232], [2.814, 4.82, 13.627], [4.342, 5.616, 15.187], [1.122, 1.844, 16.323], [6.903, 1.026, 14.207], [6.336, 9.577, 19.443], [9.256, 3.871, 13.601], [3.68, 7.993, 12.677], [0.936, 1.35, 13.755], [2.141, 8.884, 14.215], [8.884, 1.422, 14.253], [4.584, 3.439, 16.278], [3.219, 6.766, 18.452]]}, "structure_after_r2SCAN": {"cell_angstrom": [10.5, 10.5, 29.0], "elements": "O Si O Si O O O O O O Si O Si O O O O Si O Si O O O Si O O Si O O O O Si Si Si O O Si O Si O O O O O O O Si Si Si O Si O Si Si O Si O O O O Si O Si Si O O O O O O Si O O Hf O O O O O O O Hf O O Hf O O Hf Hf Hf Hf O O O O O Hf O O O O O Hf O Hf Hf Hf O Hf O Hf Hf O O O Hf O Hf Hf O O O O Hf O O O O O O Hf O O Hf O O Hf O O Hf Hf O O O O O O O Ca Ca Ca O O Sn Sn Ca O O Ca O Ca O", "tags": "100011000101101101011011100110011111000111001110001001111000010000000100112112122211122211122211212112212121122112112112212212222112221121122211111111111111111111", "positions_angstrom": [[1.098, 3.553, 10.157], [8.499, 0.38, 6.591], [6.005, 5.307, 8.184], [9.253, 5.872, 7.126], [6.643, 2.946, 12.997], [6.642, 3.771, 10.388], [2.183, 1.842, 8.372], [8.112, 10.235, 8.035], [0.698, 2.908, 6.452], [2.714, 3.458, 14.534], [9.8, 2.844, 7.299], [7.97, 7.183, 10.607], [0.986, 2.07, 9.47], [5.594, 0.103, 7.565], [4.247, 4.309, 9.626], [5.52, 0.466, 12.823], [1.512, 9.627, 8.041], [1.787, 2.187, 14.796], [10.091, 1.973, 8.635], [9.452, 7.242, 9.934], [4.911, 4.822, 12.13], [7.318, 10.379, 5.579], [6.367, 0.589, 10.181], [4.228, 5.444, 10.771], [6.953, 10.025, 14.999], [7.854, 5.862, 6.294], [1.434, 7.113, 6.277], [9.715, 10.46, 12.316], [2.724, 8.146, 9.986], [1.994, 0.681, 6.012], [9.397, 4.352, 7.665], [0.221, 9.97, 11.148], [9.962, 0.704, 13.781], [1.056, 4.98, 10.991], [5.348, 1.905, 15.48], [5.928, 10.38, 17.399], [5.011, 2.874, 6.376], [5.503, 6.865, 6.076], [4.252, 7.87, 6.084], [6.394, 8.764, 9.144], [1.551, 9.375, 11.912], [0.844, 0.789, 10.438], [9.069, 6.907, 8.39], [4.816, 9.271, 5.368], [10.072, 8.752, 10.259], [4.015, 10.077, 10.957], [6.503, 4.216, 12.032], [2.5, 8.381, 8.432], [2.096, 2.129, 6.768], [8.59, 2.023, 6.569], [3.042, 8.849, 11.406], [5.71, 4.23, 5.795], [5.738, 3.947, 9.06], [6.475, 7.775, 10.415], [7.622, 5.23, 12.489], [5.564, 10.295, 11.402], [0.043, 6.108, 10.364], [1.685, 7.072, 7.897], [0.053, 6.23, 6.158], [9.991, 10.393, 6.285], [1.025, 9.971, 6.511], [5.207, 6.722, 10.426], [6.66, 10.376, 8.747], [6.28, 5.552, 6.583], [3.852, 8.416, 7.551], [5.303, 1.534, 5.494], [3.381, 3.003, 6.342], [5.571, 2.79, 7.921], [1.128, 8.597, 5.682], [0.689, 4.768, 12.517], [5.718, 0.02, 5.942], [2.946, 6.941, 5.591], [1.35, 7.466, 15.309], [7.848, 9.48, 16.763], [5.96, 10.134, 21.654], [2.42, 5.24, 17.058], [0.804, 6.142, 19.877], [5.957, 4.888, 21.656], [7.163, 2.802, 19.02], [7.71, 4.561, 23.467], [7.71, 9.813, 23.468], [4.208, 6.002, 21.949], [7.347, 8.468, 18.575], [0.661, 1.207, 19.51], [9.022, 1.871, 19.043], [9.458, 10.136, 21.651], [0.716, 2.119, 23.414], [7.708, 11.25, 21.941], [9.913, 7.503, 19.196], [2.581, 2.075, 19.158], [5.92, 4.112, 19.545], [9.462, 2.161, 21.46], [4.21, 2.119, 23.414], [2.456, 4.889, 21.656], [2.634, 0.803, 15.048], [10.111, 6.147, 17.668], [4.21, 11.249, 21.942], [2.662, 10.232, 17.892], [0.707, 4.559, 23.474], [9.771, 8.601, 17.343], [4.143, 11.146, 19.86], [5.959, 7.412, 21.465], [2.458, 8.665, 23.046], [7.434, 5.84, 19.871], [2.458, 3.412, 23.041], [3.04, 7.178, 16.31], [9.459, 3.415, 23.042], [2.626, 5.622, 11.075], [9.849, 7.059, 15.915], [0.704, 9.812, 23.468], [0.709, 6.0, 21.949], [0.385, 4.205, 17.01], [9.443, 3.379, 17.922], [2.461, 2.166, 21.454], [7.683, 10.956, 19.908], [2.708, 9.07, 19.468], [4.205, 4.559, 23.47], [6.012, 7.009, 19.109], [2.575, 5.378, 19.116], [9.462, 4.884, 21.655], [7.702, 2.122, 23.412], [4.776, 8.658, 19.449], [0.715, 7.372, 23.418], [0.708, 11.252, 21.941], [0.731, 8.849, 19.571], [2.463, 7.415, 21.462], [2.457, 10.14, 21.659], [9.458, 7.411, 21.464], [7.711, 7.371, 23.42], [3.952, 3.617, 19.511], [4.17, 10.998, 16.42], [5.957, 2.162, 21.456], [4.21, 9.809, 23.468], [5.96, 8.663, 23.046], [1.469, 3.708, 18.804], [3.513, 2.115, 17.378], [9.459, 8.668, 23.044], [8.842, 0.613, 17.491], [4.366, 6.037, 19.946], [5.957, 3.414, 23.039], [7.711, 6.001, 21.947], [4.209, 7.369, 23.424], [10.047, 5.117, 15.333], [7.996, 7.703, 15.642], [5.682, 5.379, 17.919], [6.229, 8.796, 11.693], [10.381, 10.096, 14.869], [3.912, 8.948, 15.684], [5.639, 8.123, 14.177], [0.507, 10.595, 17.116], [2.714, 5.407, 13.499], [4.213, 6.182, 15.116], [0.853, 2.416, 16.123], [6.686, 1.331, 14.159], [5.955, 10.248, 19.358], [9.254, 4.042, 13.489], [3.542, 8.05, 12.698], [0.706, 1.79, 13.588], [2.04, 9.331, 14.171], [8.689, 1.668, 14.092], [4.373, 3.966, 16.156], [2.796, 7.398, 18.332]]}, "run_times": ["melt and quench of 2 cells with the learned potential PET-MAD, 64 runs (162 atoms): 1,901 to 6,134 s each on 4 vCPUs (AMD EPYC, Intel Xeon).", "r²SCAN relaxation, 128 runs (162 atoms): 123 to 1,045 s each on 16 vCPUs (AMD EPYC, Intel Xeon).", "HSE06 single point, 4 runs (162 atoms): 644 to 1,051 s each on 16 vCPUs (Intel Xeon)."]}